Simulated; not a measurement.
{"material": "Fd-3m YIr₂(110) on P4/mmm TaRu(101)", "family": "joints between two conductors", "design": {"substrate": "TaRu", "film": "YIr2", "fit": 1}, "method": "One abrupt interface between two stoichiometric slabs in vacuum, at 0 K, with the film strained to the substrate. Indices are on the axes of each space group's standard setting. Each crystal was relaxed beforehand in r²SCAN+rVV10 in VASP. The learned potential PET-MAD ranked its faces and endings, and with D3 chose the arrangement, and but for magnetic metals and some other magnets set the film's thinning and inner displacements and each slab's far face, which DFT holds as they are. r²SCAN+rVV10 in our DFT code (PAW, 480 eV, dipole correction) relaxed up to 6 Å on each side of the interface, and the same atoms of each slab alone, for up to three pairs of endings. The values are those of the pair with the highest work of separation less the cost of its two cuts, which is the potential's less what the bare slabs gain in DFT.", "check_against_measurements": {"summary": "The works were compared with published values for 30 pairs. The 6 pairs of solid elements, whose values rest on estimated surface energies, were 0.27 J/m² off (root mean square), but the 24 of a metal on a carbide, nitride or boride, mostly measured as liquid drops and then raised by 28% (the median by which the solid metals' calculated surface energies exceed their liquids' measured surface tensions), were 1.3 J/m² too high on average, and their differences hardly beat predicting none (1.15 against 1.26 J/m²). The work functions of 41 faces, nearly all of elements, were 0.31 eV off, and 0.11 eV too low on average. Works between other compounds, and the distance, are unchecked. About a fifth of the library was added after this comparison: most of its magnets, ordered alloys and semimetals, every crystal of over 24 atoms, and those with Pr, Nd or a noble gas.", "properties": {"work of separation": {"bar": "missed, with an error in a change of 1.18 J/m², against a bar of 0.45 and 1.44 for predicting no change", "least_change_taken_as_resolved": "1.45 J/m²"}, "contact potential": {"bar": "missed, with an error in a change of 0.41 eV, against a bar of 0.30 and 0.82 for predicting no change", "least_change_taken_as_resolved": "0.45 eV"}}}, "warnings": ["Nothing tests how far the two crystals would react in time, or whether this interface could be grown. Other faces, endings or oxygen contents can give very different values."], "substrate": {"formula": "TaRu", "space_group": "P4/mmm", "lattice_lengths_A": [3.042, 3.042, 3.378], "face": "(101)", "cells_in_the_ending": 1, "outer_planes_before_relaxing": "TaRu, TaRu at 2.3 Å", "on_the_relaxed_bare_face": "each element's outermost atom lies at a depth of 0.0 Å for Ta and 0.2 Å for Ru", "bare_work_function_eV": 4.66}, "film": {"formula": "YIr2", "space_group": "Fd-3m", "lattice_lengths_A": [7.514, 7.514, 7.514], "face": "(110)", "cells_in_the_ending": 1, "outer_planes_before_relaxing": "Ir₂, Y₂Ir₂ at 1.3 Å, Ir₂ at 2.7 Å", "on_the_relaxed_bare_face": "each element's outermost atom lies at a depth of 0.0 Å for Ir and 0.9 Å for Y", "note": "The lattice lengths are the unstrained crystal's, and the bare levels the strained film's.", "bare_work_function_eV": 4.52}, "fit": "1 cell of YIr₂(110) on 3 of TaRu(101), with [1-10] along [1-1-1], in 41.5 Å² and 66 atoms; the film is strained by +4.8% and −0.8% in the plane and −1.3% along its normal", "values": {"work_of_separation_J_per_m2": 4.51, "shortest_distance_across_A": 2.43, "contact_potential_eV": -0.15}, "standard_errors": {}, "definitions": {"work_of_separation_J_per_m2": "The energy to part the interface into two relaxed slabs, with the film still strained.", "shortest_distance_across_A": "The shortest distance between an atom of the substrate and one of the film.", "contact_potential_eV": "The film's work function less the substrate's, on the bare faces that join."}, "search": ["the learned potential PET-MAD, with D3's dispersion, relaxed 32 placings of 3 pairs of endings, and has a work of separation of 5.08 J/m² for this one", "TaRu ends, before relaxing and in one cell of its face, in TaRu, TaRu at 2.3 Å", "YIr₂ ends, before relaxing and in one cell of its face, in Ir₂, Y₂Ir₂ at 1.3 Å, Ir₂ at 2.7 Å"], "other_endings": ["in the same DFT with YIr₂ ending in Ir, Y₂Ir₂ at 1.3 Å, Ir₂ at 2.7 Å (the cut goes through a plane of Ir₂, and leaves it partly filled, with Ir), which ranks 0.22 J/m² behind: contact potential −0.45 eV and work of separation 4.21 J/m², with a bare work function of 4.22 eV for YIr₂ and Ir–Ta nearest across (its joined cell's furthest atom, of Ta, moved 1.17 Å)", "in the same DFT with YIr₂ ending in Y₂Ir₂, Ir₂ at 1.3 Å, Y₂Ir₂ at 2.7 Å, which ranks 0.64 J/m² behind: contact potential −1.06 eV and work of separation 3.87 J/m², with a bare work function of 3.61 eV for YIr₂ and Ir–Ta nearest across (its joined cell's furthest atom, of Ta, moved 0.41 Å)"], "bonding": "shortest distance across 2.43 Å (Ir–Ta, the film's atom first); contacts within 1.17 times their covalent radii and 0.7 Å of both atoms' shortest: Ir–Ta 14.5 per nm² at 2.43–3.10 Å, Ir–Ru 7.2 per nm² at 2.55–3.13 Å, Y–Ru 2.4 per nm² at 3.23 Å, Y–Ta 2.4 per nm² at 3.35 Å", "structure": {"cell_A": [[3.042, 4.546, 0.0], [-6.084, 4.546, 0.0], [0.0, 0.0, 38.4]], "symbols": "Ta Ru Ta Ru Ta Ru Ta Ru Ta Ru Ta Ru Ta Ru Ta Ru Ta Ru Ta Ru Ta Ru Ta Ru Ta Ru Ta Ru Ta Ru Ta Ru Ta Ru Ta Ru Y Y Ir Ir Ir Ir Y Y Ir Ir Ir Ir Y Y Ir Ir Ir Ir Y Y Ir Ir Ir Ir Y Y Ir Ir Ir Ir", "substrate_atoms": 36, "positions_from_the_learned_potential_A": [[-3.04, 7.58, 6.82], [-1.52, 5.32, 7.03], [-3.04, 5.31, 9.07], [-1.52, 7.59, 9.08], [-3.04, 7.53, 11.35], [-1.52, 5.26, 11.35], [-3.06, 5.26, 13.59], [-1.53, 7.54, 13.58], [-3.05, 7.58, 15.9], [-1.52, 5.32, 15.76], [-3.11, 5.22, 18.13], [-1.58, 7.61, 18.03], [0.0, 3.04, 6.82], [-4.56, 5.32, 7.03], [0.0, 0.76, 9.07], [1.52, 3.04, 9.08], [0.0, 2.99, 11.35], [-4.56, 5.26, 11.35], [0.01, 0.71, 13.58], [1.53, 2.99, 13.61], [0.04, 2.99, 15.85], [-4.58, 5.26, 15.87], [-0.07, 0.98, 18.84], [1.55, 3.29, 17.91], [-3.04, 3.04, 6.82], [1.52, 5.32, 7.03], [0.0, 5.31, 9.07], [-1.52, 3.04, 9.08], [-3.04, 2.99, 11.35], [1.52, 5.26, 11.35], [0.01, 5.26, 13.57], [-1.51, 2.99, 13.59], [-3.05, 3.03, 15.84], [1.52, 5.34, 15.79], [0.01, 5.34, 18.06], [-1.47, 3.21, 17.82], [-1.35, 4.96, 31.58], [-4.64, 3.91, 31.58], [0.04, 2.15, 31.48], [1.56, 4.42, 31.41], [-2.29, 2.22, 30.53], [-3.71, 6.63, 30.53], [0.02, 0.49, 29.01], [0.06, 3.82, 29.01], [-1.48, 6.7, 29.1], [-3.0, 4.43, 29.1], [-3.76, 6.68, 27.83], [-2.25, 2.17, 27.83], [-1.48, 5.01, 26.48], [-4.52, 3.83, 26.48], [0.04, 2.15, 26.48], [1.56, 4.43, 26.48], [-2.24, 2.15, 25.16], [-3.77, 6.7, 25.17], [0.04, 0.47, 23.8], [0.04, 3.85, 23.85], [-1.48, 6.67, 23.84], [-2.99, 4.42, 23.8], [-3.77, 6.74, 22.58], [-2.22, 2.11, 22.57], [-1.41, 4.93, 21.09], [-4.54, 3.85, 21.16], [0.06, 2.17, 21.18], [1.58, 4.45, 21.03], [-2.37, 2.21, 19.99], [-3.67, 6.61, 20.04]], "relaxed_positions_A": [[-3.04, 7.58, 6.82], [-1.52, 5.32, 7.03], [-3.04, 5.31, 9.07], [-1.52, 7.59, 9.08], [-3.04, 7.53, 11.35], [-1.52, 5.26, 11.35], [-3.05, 5.28, 13.59], [-1.52, 7.54, 13.61], [-3.04, 7.59, 15.91], [-1.52, 5.31, 15.77], [-3.12, 5.24, 18.14], [-1.58, 7.62, 18.05], [0.0, 3.04, 6.82], [-4.56, 5.32, 7.03], [0.0, 0.76, 9.07], [1.52, 3.04, 9.08], [0.0, 2.99, 11.35], [-4.56, 5.26, 11.35], [0.01, 0.72, 13.58], [1.53, 3.0, 13.65], [0.04, 2.97, 15.88], [-4.56, 5.25, 15.84], [-0.05, 0.97, 18.77], [1.56, 3.28, 17.89], [-3.04, 3.04, 6.82], [1.52, 5.32, 7.03], [0.0, 5.31, 9.07], [-1.52, 3.04, 9.08], [-3.04, 2.99, 11.35], [1.52, 5.26, 11.35], [0.02, 5.27, 13.58], [-1.52, 3.0, 13.62], [-3.05, 3.02, 15.87], [1.52, 5.33, 15.8], [0.0, 5.35, 18.07], [-1.49, 3.2, 17.85], [-1.38, 4.95, 31.63], [-4.67, 3.9, 31.62], [0.01, 2.15, 31.52], [1.53, 4.42, 31.45], [-2.32, 2.21, 30.57], [-3.74, 6.62, 30.57], [-0.01, 0.48, 29.05], [0.03, 3.81, 29.05], [-1.51, 6.69, 29.14], [-3.03, 4.42, 29.14], [-3.79, 6.68, 27.87], [-2.28, 2.16, 27.87], [-1.51, 5.01, 26.52], [-4.55, 3.83, 26.52], [0.01, 2.14, 26.52], [1.53, 4.42, 26.52], [-2.27, 2.15, 25.21], [-3.8, 6.69, 25.21], [0.02, 0.48, 23.86], [0.01, 3.84, 23.89], [-1.5, 6.59, 23.87], [-3.02, 4.4, 23.88], [-3.8, 6.76, 22.65], [-2.27, 2.17, 22.6], [-1.4, 4.9, 21.11], [-4.56, 3.82, 21.19], [0.04, 2.01, 21.21], [1.54, 4.38, 21.26], [-2.3, 2.14, 20.03], [-3.75, 6.61, 20.05]], "largest_force_eV_per_A": 0.079}, "run_times": ["structure search with the learned potential PET-MAD and D3 (66 atoms): 245 s on 16 vCPUs (AMD EPYC).", "r²SCAN+rVV10 relaxation of a slab in our DFT code, 7 runs (30 to 66 atoms): 51 to 380 s each on 16 vCPUs (AMD EPYC, Intel Xeon).", "r²SCAN+rVV10 single point of a slab in our DFT code, 7 runs (30 to 66 atoms): 41 to 157 s each on 16 vCPUs (AMD EPYC, Intel Xeon)."]}